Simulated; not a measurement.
{"material": "amorphous Si₆₄Al₃₆ oxynitride with 42% N", "family": "silicate glasses and oxynitrides", "design": {"base": "Si", "second": "Al", "second_percent": 36, "third": null, "third_percent": 0, "fourth": null, "fourth_percent": 0, "nitrogen": 42}, "nominal_atomic_percent": {"Al": 14.38, "N": 25.23, "O": 34.84, "Si": 25.56}, "method": "One cell of this glass, which learned potentials quenched from the melt and DFT then relaxed. One cell's values scatter about the glass's. Springs kept the hot anions from pairing. So fast a quench leaves more disorder than a real glass has, and the composition may really crystallise or unmix. VASP then calculated the cells in r²SCAN+rVV10 at one k-point, without spin. A cell counts as relaxed if no force is over 0.15 eV/Å. A learned potential proposes how the ions follow a strain or a field, and directions in which it slides are pinned. That can leave one cell's modulus a fifth too high. The moduli are Voigt's averages, an upper bound. Neighbours are counted within 1.32 times the cation's usual distance to its three nearest anions, and their means are over the cations. The mean bond length averages each kind of bond's median. The formation energy is from the elements' crystals and molecules, whose runs had their own cutoff and k-meshes, with no correction. The electrons' responses are plain r²SCAN's. The spectrum is of independent electrons on a finer mesh, with the empty bands raised by HSE06's shift. Tauc's line is fitted where α is 30,000 to 200,000 per cm, and no gap is given where it ends well below the cells' lowest transitions. The index is at 633 nm, from ε∞ in a finite field, with that spectrum's dispersion.", "check_against_measurements": {"summary": "Against measurements on dense films and bulk glasses of oxides and oxynitrides, this method's mean error, and its root-mean-square error in a change, were: density 1% low and 5% (45 cases); Young's modulus 18% low and 21% (29 cases); index 1% high and 3% (34 cases); dielectric constant κ 3% low and 37% (76 cases); Tauc gap 13% low and 23% (31 cases, and 1 with no value). Over amorphous materials of all sorts, they were 1% high and 2% for 50 bond lengths, and 1% high and 13% for 53 coordination numbers. No formation energy or thermal conductivity was compared.", "properties": {"density": {"bar": "met", "least_change_taken_as_resolved": "12%"}, "Young's modulus": {"bar": "missed, with an error in a change of 21% (23% among films), against a bar of 11% and 64% for predicting no change", "least_change_taken_as_resolved": "26%"}, "refractive index": {"bar": "missed, with an error in a change of 4.1% among films, against a bar of 3.5% and 19% for predicting no change", "least_change_taken_as_resolved": "7%"}, "dielectric constant κ": {"bar": "missed, with an error in a change of 37% (45% among films), against a bar of 15% and 90% for predicting no change", "least_change_taken_as_resolved": "57%"}, "Tauc gap": {"bar": "missed, with an error in a change of 23%, against a bar of 9% and 39% for predicting no change", "least_change_taken_as_resolved": "26%"}, "mean bond length": {"bar": "missed, with an error in a change of 2.7% among films, against a bar of 2% and 22% for predicting no change", "least_change_taken_as_resolved": "4%"}, "mean coordination number": {"bar": "missed, with an error in a change of 13% (15% among films), against a bar of 10% and 69% for predicting no change", "least_change_taken_as_resolved": "17%"}}}, "atoms_in_the_cell": {"Al": 15, "N": 25, "O": 35, "Si": 25}, "density_g_per_cm3": 2.985, "youngs_modulus_gpa": 167.646, "mean_coordination": 4.125, "mean_bond_length_angstrom": 1.751, "formation_energy_ev_per_atom": -2.156, "static_dielectric_constant": 8.725, "refractive_index": 1.802, "tauc_gap_ev": 5.626, "bulk_modulus_gpa": 110.311, "shear_modulus_gpa": 67.235, "electronic_dielectric_constant": 3.184, "hse06_gap_between_levels_at_gamma_ev": 4.869, "failures": [], "structure_from_the_learned_potential": {"cubic_cell_side_angstrom": 10.464, "positions_angstrom": {"Al": [[0.734, 8.516, 2.504], [4.234, 7.509, 3.273], [0.434, 1.076, 2.362], [2.63, 10.108, 4.419], [4.57, 3.939, 0.903], [1.6, 8.294, 9.974], [2.242, 2.361, 4.477], [2.811, 6.538, 5.506], [7.95, 7.837, 5.831], [1.549, 1.995, 10.314], [6.011, 6.105, 8.715], [2.392, 5.263, 2.867], [5.77, 2.867, 8.708], [4.112, 10.085, 9.183], [9.661, 6.114, 3.889]], "N": [[10.18, 5.78, 8.107], [6.683, 7.607, 9.852], [1.203, 2.71, 5.98], [7.687, 10.038, 7.833], [3.265, 2.74, 10.399], [9.77, 8.025, 6.14], [9.981, 9.888, 1.89], [5.4, 2.312, 1.525], [0.286, 5.612, 5.301], [3.963, 10.378, 0.567], [4.277, 2.849, 7.479], [5.513, 7.054, 4.381], [3.802, 8.084, 6.085], [2.763, 8.953, 8.776], [6.628, 7.368, 7.137], [1.766, 1.691, 8.467], [1.248, 3.79, 3.632], [9.07, 0.93, 10.086], [6.92, 5.954, 2.019], [7.922, 3.193, 1.108], [4.06, 4.651, 2.55], [0.211, 2.64, 1.143], [6.664, 9.185, 5.359], [4.813, 7.799, 1.547], [1.865, 6.744, 7.152]], "O": [[10.235, 7.188, 2.752], [2.611, 6.839, 3.687], [7.461, 5.076, 8.366], [9.539, 3.547, 9.379], [8.8, 5.605, 0.113], [7.523, 0.537, 2.148], [2.109, 8.525, 1.314], [9.019, 9.477, 4.168], [3.545, 4.999, 5.206], [5.262, 9.317, 8.182], [8.044, 6.457, 4.544], [9.382, 4.743, 2.595], [9.762, 1.61, 3.577], [3.671, 9.295, 3.223], [7.352, 2.24, 8.437], [6.13, 4.558, 4.346], [3.185, 0.799, 5.646], [9.18, 3.522, 5.157], [1.353, 5.122, 1.478], [2.144, 4.344, 8.554], [5.419, 4.35, 9.789], [8.168, 1.046, 5.601], [9.683, 1.52, 7.615], [1.15, 9.082, 4.215], [0.595, 0.063, 6.126], [10.423, 8.903, 9.803], [4.129, 2.707, 4.621], [4.308, 6.56, 8.326], [7.533, 8.501, 1.99], [7.25, 2.501, 3.642], [1.952, 0.999, 3.359], [1.186, 0.455, 0.555], [5.751, 1.102, 6.226], [1.676, 6.587, 9.869], [5.134, 1.256, 9.387]], "Si": [[0.144, 6.642, 6.671], [6.972, 2.083, 2.099], [10.175, 10.208, 0.197], [8.401, 1.02, 8.464], [4.371, 1.855, 6.105], [9.198, 2.567, 0.165], [0.726, 1.477, 7.085], [2.945, 2.947, 8.531], [7.02, 0.087, 6.246], [6.64, 6.001, 3.764], [8.575, 2.153, 4.507], [6.484, 7.554, 1.109], [6.706, 8.627, 8.425], [0.407, 4.026, 2.133], [1.405, 5.751, 8.57], [5.507, 8.0, 5.841], [10.302, 9.373, 5.246], [8.919, 5.037, 9.012], [8.128, 4.909, 1.399], [4.544, 4.288, 4.143], [3.341, 7.745, 7.749], [8.418, 9.706, 2.61], [3.706, 9.092, 1.533], [4.469, 1.484, 0.421], [0.318, 3.904, 5.18]]}}, "structure_relaxed_by_dft": {"cubic_cell_side_angstrom": 10.392, "positions_angstrom": {"Al": [[0.797, 8.462, 2.57], [4.198, 6.978, 2.986], [0.437, 1.015, 2.331], [2.924, 9.568, 4.775], [4.538, 4.007, 0.915], [1.607, 8.301, 9.958], [2.225, 2.138, 4.399], [2.587, 6.484, 5.419], [7.887, 7.849, 5.728], [1.55, 1.93, 10.27], [5.958, 6.099, 8.57], [2.262, 5.194, 2.795], [5.731, 2.878, 8.656], [4.112, 10.058, 9.204], [9.625, 6.037, 3.869]], "N": [[10.123, 5.743, 8.087], [6.675, 7.577, 9.714], [1.242, 2.636, 5.918], [7.63, 9.97, 7.694], [3.23, 2.774, 10.379], [9.676, 7.978, 6.151], [9.89, 9.785, 1.892], [5.313, 2.397, 1.627], [0.413, 5.609, 5.281], [3.967, 10.334, 0.662], [4.252, 2.85, 7.443], [5.439, 6.993, 4.268], [3.675, 8.175, 5.946], [2.734, 8.985, 8.732], [6.525, 7.361, 6.997], [1.772, 1.704, 8.441], [1.255, 3.747, 3.585], [8.929, 0.861, 10.0], [6.858, 5.891, 2.0], [7.829, 3.147, 1.07], [4.055, 4.878, 2.568], [0.172, 2.535, 1.113], [6.579, 9.171, 5.213], [4.772, 7.708, 1.411], [1.836, 6.791, 7.142]], "O": [[10.217, 7.116, 2.749], [2.498, 6.763, 3.603], [7.4, 5.054, 8.246], [9.453, 3.508, 9.31], [8.72, 5.566, 0.103], [7.416, 0.537, 2.204], [2.121, 8.487, 1.362], [8.975, 9.385, 4.184], [3.527, 5.048, 5.264], [5.199, 9.32, 8.11], [8.016, 6.418, 4.514], [9.298, 4.674, 2.582], [9.727, 1.613, 3.554], [3.739, 9.126, 3.282], [7.286, 2.235, 8.337], [6.079, 4.526, 4.38], [3.185, 0.767, 5.564], [9.182, 3.562, 5.147], [1.3, 4.976, 1.375], [2.163, 4.374, 8.47], [5.371, 4.384, 9.721], [8.154, 1.064, 5.551], [9.622, 1.552, 7.571], [1.21, 8.998, 4.295], [0.617, 0.024, 6.203], [10.299, 8.747, 9.737], [4.056, 2.737, 4.578], [4.27, 6.59, 8.172], [7.47, 8.433, 1.968], [7.255, 2.579, 3.632], [1.968, 0.975, 3.149], [1.14, 0.357, 0.453], [5.73, 1.17, 6.101], [1.74, 6.588, 9.854], [5.118, 1.301, 9.417]], "Si": [[0.132, 6.621, 6.675], [6.901, 2.098, 2.13], [10.037, 10.066, 0.181], [8.325, 1.008, 8.364], [4.326, 1.879, 6.058], [9.097, 2.497, 0.136], [0.746, 1.47, 7.075], [2.926, 2.965, 8.503], [6.961, 0.124, 6.126], [6.616, 5.945, 3.75], [8.568, 2.193, 4.488], [6.447, 7.502, 1.043], [6.638, 8.597, 8.298], [0.361, 3.907, 2.101], [1.418, 5.767, 8.559], [5.422, 7.976, 5.665], [10.266, 9.31, 5.273], [8.843, 4.994, 8.939], [8.054, 4.849, 1.378], [4.482, 4.324, 4.188], [3.289, 7.795, 7.68], [8.336, 9.633, 2.627], [3.722, 9.042, 1.642], [4.421, 1.525, 0.517], [0.412, 3.875, 5.157]]}}, "run_times": ["melt and quench on the learned potential PET-MAD-S 1.6 (with VASP's single points, to correct its pressure), 6 runs (98 to 103 atoms): 5,895 to 10,337 s each on 4 vCPUs (AMD EPYC).", "r²SCAN+rVV10 relaxation in VASP, 6 runs (98 to 103 atoms): 246 to 343 s each on 16 vCPUs (AMD EPYC, Intel Xeon).", "r²SCAN response to a field in VASP, 4 runs (100 to 103 atoms): 500 to 1,128 s each on 16 vCPUs (AMD EPYC, Intel Xeon).", "r²SCAN+rVV10 force constants in VASP, 4 runs (100 to 103 atoms): 442 to 687 s each on 16 vCPUs (AMD EPYC).", "r²SCAN+rVV10 elastic constants in VASP, 6 runs (98 to 103 atoms): 570 to 744 s each on 16 vCPUs (AMD EPYC, Intel Xeon).", "HSE06 levels in VASP, 4 runs (100 to 103 atoms): 86 to 124 s each on 16 vCPUs (AMD EPYC, Intel Xeon).", "r²SCAN optical spectrum in VASP, 4 runs (100 to 103 atoms): 279 to 640 s each on 16 vCPUs (AMD EPYC, Intel Xeon)."]}